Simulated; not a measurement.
{"formula": "BaLaCuS3", "space_group": "Pnma", "property": "effective masses", "method": {"name": "r²SCAN without spin–orbit coupling or phonons, as the bare bands' conductivity masses, averaged over each edge's carriers at 300 K", "program": "The DFT code and BoltzTraP2 26.3.1", "known_error": "In our tests against HSE06 with spin–orbit coupling, r²SCAN's mean masses were 8% off for the electrons of 12 semiconductors and 13% off for the holes of nine, which were mostly too light."}, "notes": ["A carrier's mass is the harmonic mean over directions.", "The distance to the next band is the least at one k-point, among the states within 0.1 eV of the edge.", "A density-of-states mass gives the effective density of states at 300 K, and can lie under the conductivity mass where a band isn't parabolic.", "The remaining notes are on the crystal's structure and ground state.", "r²SCAN puts Cu's and Ag's filled d levels too high, so such a compound's gap is typically 0.6 to 1.1 eV too narrow, and can close."], "values": {"electron_mass_mₑ": 0.86, "electron_masses_by_direction_mₑ": {"along b": 0.51, "along a": 1.0, "along c": 1.8}, "electron_density_of_states_mass_mₑ": 1.1, "effective_density_of_conduction_states_at_300_K_per_cm3": 2.8e+19, "conduction_bottom_at": "Γ", "distance_to_the_next_conduction_band_eV": 0.21, "hole_mass_mₑ": 2.0, "hole_masses_by_direction_mₑ": {"along c": 1.5, "along b": 2.2, "along a": 2.9}, "hole_density_of_states_mass_mₑ": 1.7, "effective_density_of_valence_states_at_300_K_per_cm3": 5.5e+19, "valence_top_at": "Γ", "distance_to_the_next_valence_band_eV": 0.0}, "structure": {"cell": {"a": 11.365, "b": 4.244, "c": 11.833}, "sites": [["Ba", "4c", 0.183, 0.25, 0.0086], ["La", "4c", 0.011, 0.25, 0.6814], ["Cu", "4c", 0.2533, 0.25, 0.2918], ["S", "4c", 0.1124, 0.25, 0.4402], ["S", "4c", 0.2747, 0.25, 0.7055], ["S", "4c", 0.4483, 0.25, 0.3497]], "relaxed_in": "r²SCAN", "starting_structure": "a calculated one from the Materials Project"}, "ground_state": {"method": "r²SCAN", "program": "dft", "energy_above_hull_meV_per_atom": 0, "magnetic_order": "none"}, "run_times": {"this_property": ["r²SCAN single point with band energies, 6 runs (24 atoms, 20 k-points): from 13 s (bands at 24 k-points) to 49 s (bands at 320 k-points) on 16 vCPUs (AMD EPYC), summing to 3.5 min.", "BoltzTraP2, band interpolation and Boltzmann transport (24 atoms, 14 bands, 400 irreducible k-points): 12 s on 4 vCPUs (AMD EPYC).", "Together these used 56 vCPU-minutes."]}}